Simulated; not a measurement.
{"formula": "BiFeO3", "space_group": "C2/c", "property": "magnetocrystalline anisotropy and orbital moments", "method": {"name": "r²SCAN with spin–orbit coupling, in the projected form, by second variation, without the spins' canting", "program": "dft", "known_error": "On insulators with first-row d³ or high-spin d⁵ ions in our tests, it missed the measured anisotropy by up to 0.35 meV per magnetic atom. On eight of those in the DFT code, second variation missed by up to 0.13 meV, which was half of that crystal's measured value, and gave the wrong sign for one with a tiny anisotropy. r²SCAN has no unique form for spins that can tilt. On 60 random magnets with small cells, in the DFT code but with older PAW data and coarser k-meshes, the spin–orbit part in its multicollinear form, which we trust less, differed from the projected form's by a median of 21%, and had the other sign for 6."}, "notes": ["With so heavy an element, second variation can be a third off a self-consistent result.", "The anisotropy is for 0 K, and includes the dipolar energy. We haven't tested the orbital moments against measurements.", "The remaining notes are on the crystal's structure and ground state.", "In our tests on oxides, the gap in r²SCAN with a U missed measured ones by 0.5 eV on average, and was about as often too wide as too narrow.", "With spin–orbit coupling a gap in r²SCAN+U is usually too narrow, so it needn't be nearer the real one than the gap without.", "r²SCAN+U can choose the wrong magnetic order, or give one to a crystal that really has none."], "caution": "Some of these results are doubtful; see the notes after them.", "structure": {"cell": {"a": 9.579, "b": 5.626, "c": 9.733, "beta": 108.57}, "sites": [["Bi", "8f", 0.1338, 0.1976, 0.6324], ["Fe", "4c", 0.25, 0.25, 0], ["Fe", "4e", 0, 0.2482, 0.25], ["O", "8f", 0.0857, 0.1904, 0.0866], ["O", "8f", 0.1457, 0.0303, 0.8408], ["O", "8f", 0.154, 0.4668, 0.3671]], "relaxed_in": "r²SCAN+U (U = 2.5 eV on Fe)", "starting_structure": "a calculated one from the Alexandria database"}, "values": {"anisotropy_constant_MJ_per_m3": 0.092, "anisotropy_energy_meV_per_magnetic_atom": 0.036, "easy_axis": "b", "hard_axis": "[1 0 0.43]", "direction_is_clear_of_the_known_error": false, "orbital_moments_μB": {"spins along b": {"Fe1": 0.018, "Fe2": 0.018}, "spins along [−0.14 0 1]": {"Fe1": 0.017, "Fe2": 0.017}}}, "ground_state": {"method": "r²SCAN+U", "program": "dft", "energy_above_hull_meV_per_atom": 14, "magnetic_order": "ferrimagnetic"}, "notes_on_the_results": {"notes": ["In the calculated order, spins are opposed in all of the Fe1–Fe2 pairs at 3.92 Å and in all at 3.98 Å. An element's sites are numbered as they come in the structure. The real crystal's pattern can be another.", "Spin–orbit coupling is added to the collinear state by second variation. In r²SCAN the spin moments within atomic spheres are Fe1 3.82, Fe2 −3.80, O2 0.03, O3 −0.04 μB. This calculation leaves out the U, so its moments and gap differ from the ground state's. Without spin–orbit coupling, and on a rough k-mesh, the gap is about 1.8 eV.", "The easiest direction comes out as b. Spins along [−0.14 0 1] cost 0.0356 meV per magnetic atom more, and along [1 0 0.43], the hardest, 0.0450. The barrier between the first two is K = 0.092 MJ/m³, to within about 0.003 from the k-points and their smearing. K is less than semilocal functionals usually miss by in an insulator, so which direction is easier isn't settled.", "In meV per magnetic atom, the energy along [−0.14 0 1] less that along b is made of +0.0351 from spin–orbit coupling in second variation and +0.0005 from the dipolar fields between the atoms (without a sample's shape). Half the change in each element's spin–orbit energy is Bi +0.0222, Fe +0.0066, O +0.0049. That splits what two elements cause together equally between them, and would add up to the first part if second order were exact.", "Orbital moments are means over a site's atoms, projected on orthogonalised (Löwdin) atomic orbitals, in second variation, and positive where parallel to the atom's spin.", "The dipolar part is summed over the spin density of the run without spin–orbit coupling. It leaves out each atom's field on itself, taking an atom to be all the points that lie nearest to it. With touching spheres as the atoms, it would be +0.0021 meV per magnetic atom, in place of +0.0005.", "In its projected form, r²SCAN sees the spin density only along the direction that is being tested, so a tilt of the spins away from that direction has no exchange field. Symmetry lets the spins cant when they lie along some of these directions. The projected form leaves out the energy of that canting, which can exceed the whole anisotropy, and reverse its sign. Second variation in the multicollinear form, which includes canting but can also give an ion a false anisotropy, above all one of spin ½, would make the whole energy along [−0.14 0 1] less that along b +0.0205 meV per magnetic atom, in place of +0.0356.", "The finest k-mesh has 256 points, with a smearing of 0.05 eV. The directions are compared by their free energies at that smearing. The PAW data and the cutoff, of 594 eV, are the defaults of the DFT code.", "The remaining notes are on the crystal's structure and ground state.", "Another structure of this formula, a measured one (COD 2102909) in space group R3c, lies 11 meV per atom below the crystal.", "Its opposed Fe moments are equal, as in an antiferromagnet, and it counts as ferrimagnetic only because no symmetry relates their sites."]}, "run_times": {"this_property": ["r²SCAN single point (20 atoms, 32 k-points, spin-polarised): 20 s on 4 vCPUs (Intel Xeon).", "NumPy and SciPy, dipolar sum over the spin density: 15 s on 4 vCPUs (Intel Xeon).", "r²SCAN single point with force-theorem magnetic anisotropy, continued from the converged state, 3 runs (20 atoms, 32 k-points, spin-polarised): from 74 s to 3.9 min (256-point k-mesh for the non-self-consistent bands) on 4 vCPUs (Intel Xeon), summing to 8.1 min.", "Together these used 35 vCPU-minutes."]}}